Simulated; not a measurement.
{"formula": "Bi2ZnO4", "space_group": "C2/m", "property": "large polarons", "method": {"name": "r²SCAN, by Fröhlich's model and Feynman's solution of it, from the band masses, the Born charges and the vibrations at Γ", "program": "dft", "known_error": "In our tests on six simple semiconductors and halides, the electrons' coupling lay within 20% of the value that follows from measurements in five (listed by Devreese, arXiv:cond-mat/0004497) and was half of it in CuCl (whose measured phonon we took from memory), and holes, edges of d or f bands and compounds of Pb, Bi or Po weren't tested."}, "notes": ["Spin–orbit coupling is left out. Where an edge is made of the levels of Bi, other than s levels, it can change that carrier's mass severalfold, and the other values change with the mass.", "Masses are in electron masses, at the polar phonons' energy from each band edge, and α is the Fröhlich coupling. The model leaves out short-range forces, which can trap a carrier whatever its α.", "Here k is in the reciprocal vectors of the cell that is given.", "The remaining notes are on the crystal's structure and ground state.", "The gap of an oxide of Zn, Cd, In or tetravalent Sn in r²SCAN is often half the real one."], "caution": "The crystal's structure or ground state is in some doubt; see the notes after the results.", "values": {"electron_frohlich_coupling": 2.52, "electron_polaron_binding_meV": 109, "electron_polaron_mass_m_e": 0.93, "hole_frohlich_coupling": 3.51, "hole_polaron_binding_meV": 150, "hole_polaron_mass_m_e": 2.3, "mean_longitudinal_polar_phonon_meV": 41}, "structure": {"cell": {"a": 10.321, "b": 3.416, "c": 6.657, "beta": 116.09}, "sites": [["Bi", "4i", 0.2024, 0, 0.7278], ["Zn", "2a", 0, 0, 0], ["O", "4i", 0.1691, 0, 0.2997], ["O", "4i", 0.376, 0, 0.0575]], "relaxed_in": "r²SCAN", "starting_structure": "a calculated one from the Alexandria database"}, "ground_state": {"method": "r²SCAN", "program": "dft", "energy_above_hull_meV_per_atom": 61, "magnetic_order": "none"}, "notes_on_the_results": {"notes": ["ε∞ is 5.33 and ε₀ is too large to be sure of, and 1/ε∞ − 1/ε₀, as a mean over directions, is 0.177. The longitudinal polar modes that screen most lie between 22 and 70 meV. One mean stands for them only roughly.", "Electrons, at the zone-boundary point k = (1, 0, 0): the conductivity mass is 0.52, and α uses ⟨√m⟩² = 0.57. Summed over the polar modes, α is 2.52, and with a mean phonon of 42 meV the length √(ħ/2mω) is 12.6 Å. The polaron is bound by 109 meV, and its mass is 0.93. With the band's anisotropy, the coupling is taken to add to the polaron's mass as α = 2.85 would in a round band. By direction and band, the masses run from about 0.36 to 1.5 or more, so one mass stands for them only roughly.", "Holes, at the zone-boundary point k = (1, 0, −0.5): the conductivity mass is 1.0, and α uses ⟨√m⟩² = 1.1. Summed over the polar modes, α is 3.51, and with a mean phonon of 41 meV the length √(ħ/2mω) is 9.4 Å. The polaron is bound by 150 meV, and its mass is 2.3.", "The remaining notes are on the crystal's structure and ground state.", "The crystal's relaxation moved far from the starting structure.", "The crystal's relaxation began in space group C2/c with 14 atoms in the primitive cell, and ended within 0.03 Å of the higher symmetry of space group C2/m.", "Another structure of this formula, one built by analogy with a form of ZnSb₂O₄, in space group P4_2/mbc, lies 12 meV per atom below the crystal."]}, "run_times": {"this_property": ["r²SCAN DFPT Γ-point phonons, permittivity and Born charges with their ground state (7 atoms, 144 k-points, further k-points of its own for the field's response): 24 s on 16 vCPUs (AMD EPYC).", "r²SCAN DFPT Γ-point phonons with their ground state (7 atoms, 648 k-points): 36 s on 16 vCPUs (AMD EPYC).", "r²SCAN single point with band energies, 2 runs (7 atoms, 108 k-points, bands at 105 k-points): 10 to 11 s each on 4 vCPUs (AMD EPYC).", "Together these used 17 vCPU-minutes."]}}